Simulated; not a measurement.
{"formula": "Zr8Ta", "space_group": "I4/mmm", "property": "plasma frequency and Fermi velocity", "method": {"name": "r²SCAN", "program": "The DFT code and BoltzTraP2 26.3.1", "known_error": "In our tests on 28 metals, its plasma frequencies missed the measured ones by 13% in the median and were mostly too high, most of all in the magnets Fe and FeSn, at 1.7 and 2.6 times the measured."}, "notes": ["BoltzTraP2 interpolated the bands from 12390 irreducible k-points. The sums over the Fermi surface are at 300 K, without spin–orbit coupling. The plasma frequency is Drude's, unscreened. All electrons are taken to have one mean free path λ, which isn't calculated. Correlations that make electrons heavier are left out."], "values": {"plasma_frequency_eV": 5.08, "rms_fermi_velocity_1e5_m_per_s": 4.01, "resistivity_times_mean_free_path_1e-16_ohm_m2": 8.1, "lowest_plasma_frequency_eV": 4.99, "highest_plasma_frequency_eV": 5.25, "resistivity_times_mean_free_path_along_best_axis_1e-16_ohm_m2": 7.51, "resistivity_times_mean_free_path_along_worst_axis_1e-16_ohm_m2": 8.44}, "structure": {"cell": {"a": 9.554, "c": 4.476}, "sites": [["Zr", "8h", 0.3381, 0.3381, 0], ["Zr", "8i", 0.3301, 0, 0], ["Ta", "2a", 0, 0, 0]], "relaxed_in": "r²SCAN", "starting_structure": "a calculated one from the Alexandria database"}, "ground_state": {"method": "r²SCAN", "program": "dft", "energy_above_hull_meV_per_atom": 124, "magnetic_order": "none"}, "notes_on_the_results": {"notes": ["The plasma frequency is 4.99 eV in the ab plane and 5.25 along c, with a root mean square of 5.08. On their own k-mesh, these sums have 1.39 states per eV and atom at the Fermi level.", "The resistivity times λ is 8.44 × 10⁻¹⁶ Ω m² in the ab plane and 7.51 along c, with a harmonic mean of 8.10."]}, "run_times": {"this_property": ["r²SCAN single point with band energies (9 atoms, 192 k-points, bands at 48 k-points): 9 s on 4 vCPUs (AMD EPYC).", "r²SCAN single point with band energies, 22 runs (9 atoms, 192 k-points): from 8 s (bands at 110 k-points) to 79 s (bands at 1,548 k-points) on 16 vCPUs, summing to 8.9 min.", "BoltzTraP2, band interpolation and Boltzmann transport, 5 runs (9 atoms): from 4 s (11 bands, 48 irreducible k-points) to 22 s (12 bands, 1,595 irreducible k-points) on 4 vCPUs (Intel Xeon), summing to 46 s.", "BoltzTraP2, band interpolation and Boltzmann transport, 2 runs (9 atoms, 12 bands): 85 s (4,305 irreducible k-points) and 16 min (12,390 irreducible k-points) on 32 vCPUs.", "Together these used 11 vCPU-hours."]}}